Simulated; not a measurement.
{"formula": "AgAuO2", "space_group": "P2_1/c", "property": "Seebeck coefficient against doping and temperature", "of": {"carriers": "holes"}, "method": {"name": "Boltzmann equation at a constant relaxation time, on HSE06's bands with spin–orbit coupling, as our own script fitted them to its levels and r²SCAN's", "program": "Our DFT code and BoltzTraP2 26.3.1", "known_error": "In our tests on 16 doped crystals with gaps under 1 eV in r²SCAN, it missed 66 measured coefficients by 20 μV/K in the median, and nine in ten by under 70."}, "notes": ["BoltzTraP2 interpolated the bands from 559 k-points that symmetry leaves distinct, and misses further points near the edges by about 1 meV.", "Each mass is that of one parabolic band with as many holes and the same conductivity or Seebeck coefficient.", "The values without an axis are for grains of all orientations side by side. In so low a symmetry the axes are the conductivity's principal ones, which are found anew at each doping and temperature.", "While one sign of carrier conducts, the coefficient depends on how the relaxation time changes with energy, and not on its length. The second set of values has scattering in proportion to the density of states, which in doped crystals missed measurements by more, nearly always falling short, and sometimes had the wrong sign.", "Doping only moves the Fermi level in the static crystal's bands, which is crude at 10²¹ per cm³. Phonon drag and polarons are left out, and whether the crystal can be so doped or so heated isn't calculated.", "The remaining notes are on the crystal's structure and ground state.", "r²SCAN puts Cu's and Ag's filled d levels too high, so such a compound's gap is typically 0.8 to 1.5 eV too narrow, and can close."], "caution": "Some of these results are doubtful; see the notes after them.", "structure": {"cell": {"a": 5.663, "b": 3.852, "c": 5.478, "beta": 104.6}, "sites": [["Ag", "2a", 0, 0, 0], ["Au", "2d", 0.5, 0, 0.5], ["O", "4e", 0.3021, 0.2062, 0.7202]], "relaxed_in": "r²SCAN", "starting_structure": "a calculated one from the Materials Project"}, "values": {"net_doping_per_cm3": [1e+18, 1e+19, 1e+20, 1e+21], "seebeck_coefficient_microvolt_per_K": {"300 K": [540, 344, 167, 87], "600 K": [680, 483, 295, 154], "900 K": [766, 568, 373, 200]}, "seebeck_coefficient_with_scattering_by_density_of_states_microvolt_per_K": {"300 K": [475, 280, 105, 4], "600 K": [573, 376, 185, 44], "900 K": [646, 448, 254, 92]}, "seebeck_coefficient_by_axis_microvolt_per_K": {"best conducting": {"300 K": [533, 337, 158, 91], "600 K": [653, 455, 266, 161], "900 K": [774, 576, 382, 208]}, "second": {"300 K": [545, 349, 172, 68], "600 K": [687, 490, 302, 122], "900 K": [729, 531, 337, 166]}, "third": {"300 K": [558, 363, 196, 122], "600 K": [746, 549, 360, 197], "900 K": [818, 620, 423, 233]}}, "conductivity_over_relaxation_time_1e18_per_ohm_m_s": {"300 K": [0.024, 0.24, 2.3, 18], "600 K": [0.02, 0.2, 2.0, 17], "900 K": [0.017, 0.17, 1.7, 15]}, "conductivity_over_relaxation_time_by_axis_1e18_per_ohm_m_s": {"best conducting": {"300 K": [0.036, 0.36, 3.3, 24], "600 K": [0.027, 0.26, 2.5, 22], "900 K": [0.022, 0.22, 2.2, 20]}, "second": {"300 K": [0.029, 0.29, 2.8, 21], "600 K": [0.026, 0.26, 2.5, 18], "900 K": [0.019, 0.19, 1.8, 15]}, "third": {"300 K": [0.0071, 0.071, 0.71, 9.7], "600 K": [0.0086, 0.086, 0.88, 10], "900 K": [0.0096, 0.096, 0.97, 10]}}, "undoped_seebeck_coefficient_microvolt_per_K": {"900 K": -427}, "undoped_seebeck_coefficient_with_scattering_by_density_of_states_microvolt_per_K": {"900 K": -628}, "undoped_seebeck_coefficient_by_axis_microvolt_per_K": {"best conducting": {"900 K": -823}, "second": {"900 K": -285}, "third": {"900 K": 285}}, "undoped_conductivity_over_relaxation_time_1e18_per_ohm_m_s": {"900 K": 0.00011}, "undoped_conductivity_over_relaxation_time_by_axis_1e18_per_ohm_m_s": {"best conducting": {"900 K": 0.00016}, "second": {"900 K": 0.00011}, "third": {"900 K": 6.6e-05}}, "undoped_carriers_of_each_sign_per_cm3": {"900 K": 2100000000000000.0}, "fermi_level_below_the_valence_band_top_eV": {"300 K": [-0.1, -0.03, 0.04, 0.18], "600 K": [-0.26, -0.14, -0.02, 0.15], "900 K": [-0.47, -0.29, -0.1, 0.1]}, "conductivity_mass_in_electron_masses": {"300 K": [1.2, 1.2, 1.2, 1.5], "600 K": [1.4, 1.4, 1.4, 1.7], "900 K": [1.7, 1.7, 1.7, 1.9]}, "seebeck_mass_in_electron_masses": {"300 K": [1.4, 1.4, 1.5, 3.1], "600 K": [2.1, 2.1, 2.3, 3.2], "900 K": [2.7, 2.8, 2.8, 3.2]}, "highest_power_factor_over_relaxation_time_1e10_W_per_m_K2_s": {"300 K": 14, "600 K": 40, "900 K": 60}, "doping_at_that_power_factor_per_cm3": {"300 K": 1e+21, "600 K": 1e+21, "900 K": 1e+21}, "seebeck_coefficient_at_that_power_factor_microvolt_per_K": {"300 K": 87, "600 K": 154, "900 K": 200}, "with_a_coefficient_of_at_least_100_microvolt_per_K": {"highest_power_factor_over_relaxation_time_1e10_W_per_m_K2_s": {"300 K": 11}, "doping_at_that_power_factor_per_cm3": {"300 K": 5e+20}, "seebeck_coefficient_at_that_power_factor_microvolt_per_K": {"300 K": 100}}, "gap_of_these_bands_eV": 1.85}, "ground_state": {"method": "r²SCAN", "program": "our DFT code", "energy_above_hull_meV_per_atom": 0, "magnetic_order": "none"}, "notes_on_the_results": {"notes": ["The bands are r²SCAN's, corrected by a fit to HSE06's own levels at 45 k-points. Near the edges the fit misses a point that is left out of it by about 4 meV, on average.", "The bands have a gap of 1.85 eV, against a gap of 0.83 eV in r²SCAN with spin–orbit coupling.", "Within 0.3 eV of their top, the valence bands have maxima at Γ (one valley) and at the zone-boundary point k = (0.5, 0.5, −0.5) (one valley, shared by 2 bands, 0.13 eV lower). Here k is in the reciprocal axes of the conventional cell. Valleys with a barrier of under 15 meV between them count as one.", "The undoped values hang on the gap, and the coefficient above all on the assumption that electrons and holes have the same relaxation time. At 900 K they hold only for a perfect crystal, since a real one's defects can outnumber so few carriers. At 900 K the coefficient can be tens of μV/K off, since the sums count no state over 18 kT from the Fermi level. At 300 and 600 K the gap is too wide for the sums to give them.", "The highest power factor is sought among the dopings of 10¹⁷ to 10²¹ per cm³ that give the coefficient the carriers' own sign, and leave the Fermi level within 0.5 eV of the gap. At 300, 600 and 900 K it is still rising at one of those limits. At 300 K its coefficient is under 100 μV/K in size, so the carriers' own conduction of heat would leave a poor thermoelectric.", "The remaining notes are on the crystal's structure and ground state.", "Only estimates put some other structures of this formula higher, so one may still be lower. They rest partly on a stored DFT result in VASP's r²SCAN, shifted by a fit to the scale of our DFT code's r²SCAN, and partly on a structure that a learned potential relaxed, and DFT didn't."]}, "run_times": {"this_property": ["Our DFT code, r²SCAN+SOC single point with band energies, 8 runs (8 atoms, 150 k-points): from 9 s (bands at 22 k-points) to 20 s (bands at 113 k-points) on 16 vCPUs (AMD EPYC), summing to 2.0 min.", "Gaussian-process model of a hybrid's correction to the bands, 3 runs: 1 to 2 s each on 4 vCPUs, summing to 4 s.", "Our DFT code, HSE06+SOC single point with band energies, 2 runs (8 atoms, 45 k-points, light settings): 29 s (bands at 12 k-points) and 56 s (bands at 18 k-points) on 16 vCPUs (AMD EPYC).", "BoltzTraP2, band interpolation and Boltzmann transport (8 atoms, 5 bands, 559 irreducible k-points): 8 s on 4 vCPUs (AMD EPYC).", "BoltzTraP2, band interpolation and search for valleys (8 atoms, 5 bands, 559 irreducible k-points): 5 s on 4 vCPUs (Intel Xeon).", "Together these used 57 vCPU-minutes."]}}